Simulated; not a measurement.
{"formula": "SrAu5", "space_group": "P6/mmm", "property": "phonon spectrum", "method": {"name": "harmonic phonons by finite displacements in r²SCAN", "program": "The DFT code for the forces and phonopy 4.13 for the interpolation, with our own scripts for the force constants and sums", "known_error": "In our tests on crystals that r²SCAN makes metals without moments, the entropy at 298 K was typically 2% from the measured one and at worst 13% too low (13 crystals), the highest optical frequency at Γ, without any longitudinal shift, typically 4% and at worst 14% (14), and the zone's boundary wasn't tested."}, "notes": ["The force constants are from frozen waves at 6 distinct wavevectors, on a superlattice that is at least 11 Å across.", "The electrons are smeared by 0.15 eV, which weakens any anomaly that comes from the Fermi surface.", "The sums over the modes are given whether or not the crystal survives to each temperature, and leave out anharmonicity, thermal expansion and the electrons' part.", "The k-points can move a metal's low modes far: in our tests a denser mesh raised one by half in one metal, and made a large imaginary one real in another.", "An instability that the Fermi surface causes between the calculated wavevectors could be missed, as could a weak one to a uniform strain.", "The Debye temperature is that of a Debye spectrum with the same mean frequency, and can lie far from the usual one, which rests on the sound waves.", "The dispersion's lines are in the reciprocal axes of the conventional cell, and run from Γ up to the wave that doubles the primitive cell. A point with * is interpolated, which is least sure for the lowest branches, and can make a real mode imaginary.", "The values leave out spin–orbit coupling."], "caution": "The crystal's structure or ground state is in some doubt; see the notes after the results.", "structure": {"cell": {"a": 5.661, "c": 4.607}, "sites": [["Sr", "1a", 0, 0, 0], ["Au", "2c", "1/3", "2/3", 0], ["Au", "3g", 0.5, 0, 0.5]], "relaxed_in": "r²SCAN", "starting_structure": "a measured one from the Crystallography Open Database"}, "values": {"has_imaginary_modes": false, "highest_frequency_cm-1": 188, "optical_frequencies_at_gamma_cm-1": [42, 46, 57, 57, 72, 72, 81, 81, 104, 104, 116, 122, 122, 162, 171], "frequencies_at_zone_boundary_cm-1": {"L": [22, 35, 47, 51, 52, 63, 63, 70, 92, 95, 96, 97, 97, 109, 119, 124, 149, 171], "M": [29, 37, 42, 45, 56, 56, 60, 60, 62, 76, 81, 106, 114, 117, 127, 139, 151, 152], "A": [43, 43, 43, 45, 45, 45, 45, 76, 93, 105, 109, 109, 111, 111, 114, 114, 127, 188]}, "dispersion_cm-1": {"(ζ, 0, 0)": {"ζ = 0": [0, 0, 0, 42, 46, 57, 57, 72, 72, 81, 81, 104, 104, 116, 122, 122, 162, 171], "ζ = 1/8*": [12, 12, 26, 43, 45, 54, 56, 73, 73, 78, 81, 104, 106, 120, 122, 123, 161, 169], "ζ = 1/4*": [23, 24, 43, 46, 48, 49, 56, 71, 71, 71, 81, 105, 110, 120, 123, 127, 158, 164], "ζ = 3/8*": [28, 35, 39, 47, 50, 54, 63, 64, 66, 71, 81, 106, 113, 118, 125, 135, 154, 156], "ζ = 1/2": [29, 37, 42, 45, 56, 56, 60, 60, 62, 76, 81, 106, 114, 117, 127, 139, 151, 152]}, "(ζ, ζ, 0)": {"ζ = 0": [0, 0, 0, 42, 46, 57, 57, 72, 72, 81, 81, 104, 104, 116, 122, 122, 162, 171], "ζ = 1/6*": [28, 28, 41, 47, 48, 50, 59, 68, 69, 72, 81, 104, 111, 119, 124, 130, 157, 161], "ζ = 1/4*": [38, 39, 40, 48, 48, 51, 59, 61, 63, 78, 81, 104, 115, 117, 130, 138, 151, 151], "ζ = 1/3*": [42, 42, 47, 50, 50, 52, 53, 56, 56, 82, 83, 103, 116, 116, 140, 140, 145, 145], "ζ = 1/2": [29, 37, 42, 45, 56, 56, 60, 60, 62, 76, 81, 106, 114, 117, 127, 139, 151, 152]}, "(0, 0, ζ)": {"ζ = 0": [0, 0, 0, 42, 46, 57, 57, 72, 72, 81, 81, 104, 104, 116, 122, 122, 162, 171], "ζ = 1/8*": [12, 12, 31, 46, 49, 57, 57, 62, 62, 91, 91, 105, 105, 113, 121, 121, 159, 174], "ζ = 1/4": [24, 24, 45, 50, 50, 54, 54, 60, 63, 102, 102, 104, 106, 106, 119, 119, 150, 181], "ζ = 3/8*": [35, 35, 44, 45, 45, 50, 50, 72, 89, 96, 108, 108, 108, 108, 116, 116, 138, 186], "ζ = 1/2": [43, 43, 43, 45, 45, 45, 45, 76, 93, 105, 109, 109, 111, 111, 114, 114, 127, 188]}}, "density_of_states": {"bin_width_cm-1": 10, "percent_of_modes": [0, 0, 2, 9, 14, 10, 10, 4, 5, 7, 10, 9, 7, 1, 2, 4, 2, 2, 0]}, "mean_frequency_cm-1": 85, "mean_frequency_by_element_cm-1": {"Sr": 89, "Au": 84}, "debye_temperature_of_the_mean_frequency_K": 163, "widest_gap_cm-1": 0, "zero_point_energy_meV_per_atom": 15.8, "vibrational_free_energy_meV_per_atom": {"50 K": 14, "100 K": 4, "200 K": -31, "298 K": -77, "600 K": -265, "1000 K": -574}, "vibrational_entropy_J_per_K_mol_atoms": {"50 K": 11.5, "100 K": 24.7, "200 K": 40.6, "298 K": 50.4, "600 K": 67.6, "1000 K": 80.3}, "isochoric_heat_capacity_J_per_K_mol_atoms": {"50 K": 15.6, "100 K": 21.7, "200 K": 24.0, "298 K": 24.5, "600 K": 24.8, "1000 K": 24.9}, "isochoric_specific_heat_at_298_K_J_per_g_K": 0.137, "mean_on_site_force_constant_N_per_m": {"Sr": 45, "Au": 102}, "rms_displacement_along_one_axis_at_298_K_Å": {"Sr": 0.133, "Au": 0.108}, "rms_displacement_along_one_axis_at_0_K_Å": {"Sr": 0.05, "Au": 0.036}, "rms_displacement_by_axis_at_298_K_Å": {"Sr": {"c": 0.162, "perpendicular to c": 0.116}, "Au": {"c": 0.091, "perpendicular to c": 0.115}}}, "ground_state": {"method": "r²SCAN", "program": "dft", "energy_above_hull_meV_per_atom": 0, "magnetic_order": "none"}, "notes_on_the_results": {"notes": ["The zone's boundary is listed only where a wave doubles the cell. The softest mode there has 87% of its kinetic energy on Au and 13% on Sr.", "The spectrum has no gap wider than 6 cm⁻¹.", "The remaining notes are on the crystal's structure and ground state.", "Learned potentials relaxed some other structures of this formula and put them higher, and DFT didn't calculate them, so one may still be lower."]}, "run_times": {"this_property": ["r²SCAN single point (6 atoms, 1,200 k-points): 22 s on 4 vCPUs (AMD EPYC).", "r²SCAN single point, 20 runs: from 30 s (6 atoms, 1,200 k-points) to 3.1 min (24 atoms, 300 k-points) on 16 vCPUs (AMD EPYC), summing to 25 min.", "phonopy, phonon spectrum and thermal properties from given force constants (6 atoms): 2 s on 4 vCPUs (AMD EPYC).", "phonopy, phonon density of states from given force constants (6 atoms): 2 s on 4 vCPUs (AMD EPYC).", "phonopy, phonon dispersion from given force constants (6 atoms): 2 s on 4 vCPUs (AMD EPYC).", "Together these used 6.7 vCPU-hours."]}}